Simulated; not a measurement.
{"material": "amorphous Zn₆₀In₄₀ oxide", "nominal_atomic_percent": {"In": 18.18, "O": 54.55, "Zn": 27.27}, "how_its_cells_were_made": "The learned potential PET-MAD-S 1.6 cooled 6 melts of about 99 atoms (starting temperature 2600 to 3300 K) at 57 to 190 K/ps, with its pressure corrected to DFT's, to 45% of their starting temperature, and then to 300 K in a few ps. VASP, in r²SCAN+rVV10 without spin, then relaxed each glass's atoms and volume at 0 K. Springs kept the hot anions from pairing. So fast a quench leaves more disorder than a real glass has, and the composition may really crystallise or unmix.", "cell": "Number 6 of 6. One cell's values scatter about the glass's.", "atoms_in_the_cell": {"In": 18, "O": 54, "Zn": 27}, "structure": {"method": "A learned potential's quench, last relaxed in r²SCAN+rVV10 by our DFT code.", "cubic_cell_side_angstrom": 10.868, "positions_angstrom": {"In": [[6.47, 1.78, 1.12], [0.83, 2.33, 9.26], [9.17, 9.89, 5.11], [5.74, 6.27, 4.01], [3.96, 4.18, 2.11], [1.85, 7.71, 8.81], [2.63, 7.38, 1.65], [3.99, 7.2, 6.55], [2.97, 10.7, 0.29], [5.86, 1.01, 5.28], [9.13, 6.02, 4.77], [8.66, 5.1, 1.25], [9.13, 2.4, 7.07], [6.52, 4.13, 6.7], [3.02, 10.67, 7.77], [7.81, 7.92, 10.0], [9.62, 5.24, 8.74], [0.99, 1.27, 5.07]], "O": [[5.65, 8.42, 7.45], [2.72, 1.27, 9.58], [0.2, 1.61, 3.03], [10.14, 5.23, 10.69], [5.17, 3.69, 8.33], [5.01, 0.33, 0.66], [0.22, 9.03, 8.9], [6.89, 5.45, 2.49], [7.91, 4.3, 5.09], [1.01, 10.22, 0.83], [2.3, 4.01, 9.77], [7.33, 5.67, 10.52], [5.2, 3.56, 0.49], [9.78, 1.28, 8.81], [6.7, 8.8, 2.52], [6.99, 2.06, 6.66], [8.41, 6.99, 8.19], [5.99, 2.03, 3.31], [1.84, 4.68, 1.96], [2.79, 2.22, 4.66], [3.24, 9.39, 9.43], [7.1, 10.22, 5.45], [10.2, 7.87, 5.42], [2.86, 5.17, 6.56], [4.64, 4.44, 4.05], [2.37, 8.58, 6.74], [4.85, 0.54, 7.19], [0.16, 2.51, 0.34], [6.9, 2.02, 9.86], [0.35, 6.41, 7.95], [8.09, 4.03, 8.11], [9.71, 9.62, 3.13], [3.7, 6.71, 8.66], [4.43, 7.88, 4.54], [8.28, 0.53, 1.01], [3.5, 9.23, 1.84], [1.43, 7.16, 0.0], [5.85, 7.99, 10.81], [7.4, 9.87, 9.33], [4.3, 6.24, 1.9], [7.47, 7.34, 4.91], [4.61, 10.71, 4.13], [3.14, 2.17, 1.66], [10.83, 3.6, 7.76], [8.17, 3.13, 1.78], [1.51, 10.17, 4.3], [0.06, 4.92, 5.03], [9.84, 1.08, 5.6], [5.63, 5.9, 6.22], [1.3, 0.77, 7.19], [9.22, 8.25, 0.68], [9.79, 6.01, 2.75], [1.29, 7.44, 3.27], [9.09, 9.68, 7.15]], "Zn": [[1.17, 8.37, 5.14], [8.32, 0.59, 9.89], [6.63, 3.99, 9.76], [5.75, 1.68, 8.39], [3.97, 1.38, 3.19], [3.54, 4.77, 8.44], [6.07, 9.08, 4.28], [5.92, 6.27, 0.89], [3.68, 2.71, 10.48], [10.02, 7.96, 7.44], [0.04, 8.83, 10.81], [10.25, 7.85, 2.54], [9.64, 1.84, 1.54], [3.26, 9.39, 3.83], [0.93, 5.0, 6.71], [1.3, 2.7, 1.87], [7.06, 9.86, 7.45], [0.53, 10.58, 2.61], [4.86, 8.28, 9.23], [7.04, 7.2, 6.81], [8.23, 9.66, 1.8], [1.16, 5.11, 0.07], [5.43, 9.43, 1.27], [3.28, 3.9, 5.27], [7.16, 3.6, 3.45], [0.81, 5.44, 3.39], [10.6, 10.64, 7.9]]}}, "density": {"method": "The volume that VASP's r²SCAN+rVV10 gave after the learned potential's quench.", "known_error": "It was 4% from the measured density (root mean square) in 45 oxide glasses and dense films.", "g_per_cm3": 6.07}, "thermal_conductivity": {"method": "Calculated by the harmonic theory of Allen and Feldman, in r²SCAN+rVV10 without spin, by our plane-wave PAW DFT code. That relaxed the cell's atoms again at its volume, to 0.003 eV/Å, and found its force constants by perturbation theory, at 500 eV and Γ. They were interpolated to 4×4×4 wavevectors, with the long-ranged forces of the Born charges. A mode's diffusivity sums its couplings to the others by the heat flux, and we gave that sum's delta function a Gaussian's standard deviation of 0.93 meV, which is four spacings of the lower half of the modes. The modes have Bose–Einstein statistics, and the structure is frozen at every temperature. Anharmonicity, the long free paths of sound waves, any electrons' heat and a film's interfaces are left out.", "known_error": "It usually reads low, and it failed its check on films. For about 55 bulk oxide glasses at room temperature, it gave a median 0.8 of the measured value, and 0.65 to 1.1 for eight in ten. About a quarter of those were measured as diffusivities, which we multiplied by our own heat capacities. For 19 oxide and nitride films the median was 0.8 too, but that range was 0.5 to 1.6, and it predicted the changes between one laboratory's films no better than assuming none. In–Zn and In–Ga–Zn oxides read 0.45 to 0.75, and no oxide of Hf or Zr could be checked. Other temperatures are nearly unchecked, and the cold values can be much lower still, as Si₃N₄'s was at 100 K.", "at_300_k_w_per_m_k": 0.757, "along_x_y_and_z_at_300_k_w_per_m_k": [0.805, 0.725, 0.743], "by_temperature_w_per_m_k": {"100 K": 0.456, "150 K": 0.579, "200 K": 0.662, "250 K": 0.719, "300 K": 0.757, "400 K": 0.803, "500 K": 0.828, "600 K": 0.842}}, "dielectric_response": {"method": "Perturbation theory in r²SCAN+rVV10 by our DFT code, on a shifted 2×2×2 mesh, with the ions' part from the harmonic modes at Γ. One soft mode can dominate that part in a cell.", "known_error": "These weren't themselves checked against measurements. In 356 oxide cells both constants were a median 2% above those of a method in VASP, whose static constant erred by about 25% against measured oxides. That one was 1.6 to 1.8 times too high for five of nine films with much La or Zr, and only 0.4 to 0.6 of the four highest measured constants, those of Nb₂O₅, SrTa₂O₆, LaLuO₃ and a bismuth borate.", "electronic_dielectric_constant": 4.53, "static_dielectric_constant": 16.4, "mean_born_charges_e": {"In": 3.19, "O": -2.1, "Zn": 2.08}}, "notes_on_the_results": {"remarks": ["1 of the 6 melts showed Bragg peaks at first, and ended amorphous only when cooled again, faster."]}, "run_times": ["r²SCAN+rVV10 relaxation, perturbation theory with a field and Allen–Feldman sums in our DFT code (99 atoms): 751 s on 16 vCPUs (AMD EPYC)."]}